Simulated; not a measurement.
{"formula": "Zr3BS2", "space_group": "C2/m", "property": "plasma frequency and Fermi velocity", "method": {"name": "r²SCAN", "program": "The DFT code and BoltzTraP2 26.3.1", "known_error": "In our tests on 28 metals, its plasma frequencies missed the measured ones by 13% in the median and were mostly too high, most of all in the magnets Fe and FeSn, at 1.7 and 2.6 times the measured."}, "notes": ["BoltzTraP2 interpolated the bands from 2114 irreducible k-points. The sums over the Fermi surface are at 300 K, without spin–orbit coupling. The plasma frequency is Drude's, unscreened. All electrons are taken to have one mean free path λ, which isn't calculated. Correlations that make electrons heavier are left out."], "values": {"plasma_frequency_eV": 2.59, "rms_fermi_velocity_1e5_m_per_s": 4.26, "resistivity_times_mean_free_path_1e-16_ohm_m2": 33.2, "lowest_plasma_frequency_eV": 1.82, "highest_plasma_frequency_eV": 2.99, "resistivity_times_mean_free_path_along_best_axis_1e-16_ohm_m2": 26.0, "resistivity_times_mean_free_path_along_worst_axis_1e-16_ohm_m2": 56.1}, "structure": {"cell": {"a": 6.266, "b": 10.831, "c": 6.408, "beta": 108.82}, "sites": [["Zr", "4i", 0.2915, 0, 0.7872], ["Zr", "8j", 0.2475, 0.3195, 0.7855], ["B", "4g", 0, 0.3325, 0], ["S", "2a", 0, 0, 0], ["S", "2d", 0, 0.5, 0.5], ["S", "4h", 0, 0.1614, 0.5]], "relaxed_in": "r²SCAN", "starting_structure": "a calculated one from the Alexandria database"}, "ground_state": {"method": "r²SCAN", "program": "dft", "energy_above_hull_meV_per_atom": 32, "magnetic_order": "none"}, "notes_on_the_results": {"notes": ["The plasma frequency is 2.99 eV at 4° from a, 2.80 along b and 1.82 at 4° from the normal to the ab plane, with a root mean square of 2.59. On their own k-mesh, these sums have 0.24 states per eV and atom at the Fermi level.", "The resistivity times λ is 26.0 × 10⁻¹⁶ Ω m² at 9° from the normal to the bc plane, 29.4 along b and 56.1 at 9° from c, with a harmonic mean of 33.2."]}, "run_times": {"this_property": ["r²SCAN single point with band energies, 8 runs (12 atoms, 240 k-points): from 11 s (bands at 129 k-points) to 29 s (bands at 1,057 k-points) on 16 vCPUs (AMD EPYC), summing to 2.6 min.", "BoltzTraP2, band interpolation and Boltzmann transport, 4 runs (12 atoms, 6 bands): from 3 s (129 irreducible k-points) to 26 s (2,114 irreducible k-points) on 4 vCPUs (AMD EPYC), summing to 39 s.", "Together these used 44 vCPU-minutes."]}}